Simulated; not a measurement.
{"formula": "Hg2Ni2OF6", "space_group": "Fd-3m", "property": "band gap and magnetic moments under pressure", "method": {"name": "r²SCAN+U (U = 2.4 eV on Ni), from cells of slightly less and more volume with the shape and atoms relaxed, at 0 K", "program": "dft", "known_error": "In our tests of r²SCAN on nine mostly stiff crystals without moments, the gap's dE/d ln V was on average 1.0 eV from the measured one and its dE/dP 7 meV per GPa, though a soft crystal's error per GPa can be many times that, and those tests say nothing of a magnet's slopes."}, "notes": ["The slopes leave out spin–orbit coupling, which can change them.", "The remaining notes are on the crystal's structure and ground state.", "In our tests on five chlorides and bromides, the gap in r²SCAN with a U was up to 1.5 eV too narrow. We have tested no fluoride, whose gap may be several eV too narrow.", "With spin–orbit coupling a gap in r²SCAN+U is usually too narrow, so it needn't be nearer the real one than the gap without.", "r²SCAN+U can choose the wrong magnetic order, or give one to a crystal that really has none."], "structure": {"origin_choice": 2, "cell": {"a": 10.363}, "sites": [["Hg", "16c", 0, 0, 0], ["Ni", "16d", 0.5, 0.5, 0.5], ["O", "8a", 0.125, 0.125, 0.125], ["F", "48f", 0.426, 0.125, 0.125]], "relaxed_in": "r²SCAN+U (U = 2.4 eV on Ni)", "starting_structure": "a measured one from the Crystallography Open Database"}, "values": {"gap_slope_with_pressure_meV_per_GPa": 10.9, "gap_slope_with_log_volume_eV": -1.29, "least_direct_gap_slope_with_log_volume_eV": -1.29, "log_moment_slope_with_log_volume": 0.02, "hydrostatic_bulk_modulus_GPa": 118}, "ground_state": {"method": "r²SCAN+U", "program": "dft", "energy_above_hull_meV_per_atom": 0, "band_gap_eV": 1.09, "band_gap_with_spin_orbit_eV": 0.99, "magnetic_order": "antiferromagnetic"}, "notes_on_the_results": {"notes": ["With 2% less and more volume (steps of 0.02 in ln V), and the shape and atoms relaxed, in the same magnetic order, the pressure changes by +2.48 and −2.25 GPa, which is a bulk modulus of 118 GPa.", "The r²SCAN+U gap changes by +26 meV when squeezed and by −25 meV when stretched, so dE/d ln V is −1.29 eV and dE/dP is 10.9 meV per GPa.", "The gap stays direct, so the least direct gap has nearly the same slope.", "The integral of the spin density's size, which is 0.36 μB per atom, changes by −0.04% when squeezed and by +0.04% when stretched, so d ln m/d ln V is 0.02."]}, "run_times": {"this_property": ["r²SCAN+U relaxation in a fixed cell, 5 runs (22 atoms, 5×5×5 k-mesh, spin-polarised): from 17 s (1 step) to 33 s (3 steps) on 16 vCPUs (AMD EPYC), summing to 2.1 min.", "r²SCAN+U single point with band energies, 3 runs (22 atoms, 5×5×5 k-mesh, bands at 51 k-points, spin-polarised): 22 to 27 s each on 16 vCPUs (AMD EPYC), summing to 73 s.", "Together these used 54 vCPU-minutes."]}}